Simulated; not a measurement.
{"formula": "Na2NpSbTe4", "space_group": "P2/m", "property": "orbital make-up of the electronic states", "method": {"name": "r²SCAN+rVV10, with Löwdin's projections of the states", "program": "our DFT code", "known_error": "In our tests on 61 crystals, our DFT code and VASP agreed within 0.05 eV on a centre and 1 point on a share nine times in ten, but another choice of orbitals often changes a share by 10 to 60% of itself, and typically moves a centre by 0.1 eV, or by 0.3 for an early metal's d and 0.7 for a metal's p."}, "notes": ["Our DFT code projects the states on free atoms' orbitals, made orthogonal by Löwdin's method, and our own script averages over energy, so counts and shares are approximate.", "A shell's centre is the mean energy of the middle 80% of its filled states, over all its element's atoms, and its marks are the means around their 10% and 90% points. Its count includes its share of the bonds, so a formally empty shell has one too.", "Energies are from the valence-band top, and states are counted down to −12 eV, or −17 for Np 6d, Sb 5s, Sb 5p, Te 5s and Te 5p. A shell may have gaps between its marks, so its centre is a mean and needn't be a level. Weight in a distant band can pull a mark far out, and the centre too.", "In reality the 5f states of Np are much changed by spin–orbit coupling and by correlation, which are left out, so their figures are only a rough guide.", "The shares of the highest filled and the lowest empty state are means over any states that are degenerate with them. Those within 0.3 eV can differ, since a flatter band nearby can outweigh that state.", "The rest of the states lies in shells that aren't named, such as most elements' outer s, or in no orbital, as between the atoms. Most metals' empty p shells aren't projected on, so their neighbours' counts and shares take in part of that weight.", "The d shell of Np is wide enough to take in part of the neighbours' states, so its weight in the filled states can be too high.", "These states are calculated without spin–orbit coupling, which would split Sb 5p and Te 5p, and could mix or swap the make-up of the band edges.", "The remaining notes are on the crystal's structure and ground state.", "A partly filled 5f shell has several states in r²SCAN, and a calculation can end in one that is up to 0.1 eV per atom above the lowest, with another gap and another ranking of the magnetic orders.", "The ground state's moments on neptunium are the spins alone, without the orbital moments that spin–orbit coupling brings. The real moments on neptunium, and their order, may be quite different, or they may vanish.", "The ground state's two gaps alone don't show whether spin–orbit coupling has inverted the bands.", "With moments on an open 5f shell, the gap in r²SCAN+rVV10 was typically one to two thirds of HSE06's in our tests, both without spin–orbit coupling, which may narrow them.", "With spin–orbit coupling a gap in r²SCAN+rVV10 is usually too narrow, unless the bands are inverted, so it needn't be nearer the real one than the gap without.", "r²SCAN+rVV10 can choose the wrong magnetic order, or give one to a crystal that really has none."], "caution": "The crystal's structure or ground state is in some doubt; see the notes after the results.", "values": {"filled_shells": {"Np 6d": {"electrons_per_atom": 2.0, "centre_eV": null, "lower_mark_eV": null, "upper_mark_eV": -1.4}, "Np 5f": {"electrons_per_atom": 4.2, "centre_eV": -0.62, "lower_mark_eV": -1.6, "upper_mark_eV": -0.3}, "Sb 5s": {"electrons_per_atom": 2.0, "centre_eV": -8.87, "lower_mark_eV": -12.1, "upper_mark_eV": -1.6}, "Sb 5p": {"electrons_per_atom": 2.6, "centre_eV": null, "lower_mark_eV": null, "upper_mark_eV": -2.5}, "Te 5s": {"electrons_per_atom": 1.8, "centre_eV": -10.86, "lower_mark_eV": -11.7, "upper_mark_eV": -8.8}, "Te 5p": {"electrons_per_atom": 4.6, "centre_eV": -2.31, "lower_mark_eV": -4.0, "upper_mark_eV": -1.1}}, "shares_within_0.3_eV_of_the_valence_band_top_percent": {"Np 5f": 69, "Te 5p": 28, "Sb 5p": 1, "Np 6d": 1, "the rest": 2}, "shares_within_0.3_eV_of_the_conduction_band_bottom_percent": {"Sb 5p": 48, "Te 5p": 17, "Np 5f": 10, "Te 5s": 9, "Np 6d": 2, "the rest": 15}, "shares_of_the_highest_filled_state_percent": {"Np 5f": 64, "Te 5p": 35, "the rest": 1}, "shares_of_the_lowest_empty_state_percent": {"Sb 5p": 50, "Te 5p": 11, "Np 5f": 11, "Te 5s": 10, "the rest": 18}}, "structure": {"cell": {"a": 7.738, "b": 4.447, "c": 7.862, "beta": 109.04}, "sites": [["Na", "1a", 0, 0, 0], ["Na", "1e", 0.5, 0.5, 0], ["Np", "1f", 0, 0.5, 0.5], ["Sb", "1g", 0.5, 0, 0.5], ["Te", "2m", 0.253, 0, 0.7404], ["Te", "2n", 0.2603, 0.5, 0.2636]], "relaxed_in": "r²SCAN+rVV10", "starting_structure": "a calculated one from the Alexandria database"}, "ground_state": {"method": "r²SCAN+rVV10", "program": "our DFT code", "energy_above_hull_meV_per_atom": 9, "magnetic_order": "antiferromagnetic", "kind_of_order_is_decided_in_this_method": false}, "notes_on_the_results": {"notes": ["Part of Np 6d lies far down, among the s bands, which pull its lower mark down to −10.9 eV, and can pull its centre too, which comes out at −3.44 eV, so neither is given as a value.", "Part of Sb 5p lies far down, among the s bands, which pull its lower mark down to −9.0 eV, and can pull its centre too, which comes out at −4.12 eV, so neither is given as a value.", "The remaining notes are on the crystal's structure and ground state.", "Its orders lie further apart than couplings of spins could put them, mostly by their fillings of the 5f orbitals, so the order is in doubt."]}, "run_times": {"this_property": ["Our DFT code, r²SCAN+rVV10 single point with density of states (16 atoms, 84 k-points, 390-point k-mesh for the density of states, spin-polarised): 4.4 min on 16 vCPUs (Intel Xeon)."]}}